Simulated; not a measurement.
{"formula": "Ca2BiFeO6", "space_group": "C2/m", "property": "electric field gradients and quadrupole couplings", "method": {"name": "r²SCAN+U (U = 2.5 eV on Fe)", "program": "dft", "known_error": "In our tests on 74 crystals, none a known magnet or with a U, 83 quadrupole couplings lay typically 10% from the measured ones, but small ones can be far off, and in four salts with nearly degenerate d orbitals Fe's Mössbauer splittings were mostly 1.6 to 3 times too large."}, "notes": ["The gradients are for atoms at rest. Vzz is the tensor's principal value of largest size. A coupling is the size of eQVzz/h, for the isotope's tabulated quadrupole moment Q (Stone, IAEA, INDC(NDS)-0833, 2021, and for Bi arXiv:2503.19488). A site's number counts its element's sites in the structure's order. The gradients are calculated with harder PAW data than usual, which can change the gradients at elements other than Bi by about a tenth.", "Spin–orbit coupling is left out, which can move the gradients at and beside Bi. In our tests it moved some heavy elements' by next to nothing, and Bi's in Bi₂Se₃ by over half.", "The remaining notes are on the crystal's structure and ground state.", "In our tests on oxides, the gap in r²SCAN with a U missed measured ones by 0.5 eV on average, and was about as often too wide as too narrow.", "r²SCAN+U can choose the wrong magnetic order, or give one to a crystal that really has none."], "structure": {"cell": {"a": 9.647, "b": 5.623, "c": 5.609, "beta": 124.72}, "sites": [["Ca", "4i", 0.2482, 0, 0.7254], ["Bi", "2a", 0, 0, 0], ["Fe", "2d", 0, 0.5, 0.5], ["O", "4i", 0.255, 0, 0.1455], ["O", "8j", 0.0616, 0.255, 0.3178]], "relaxed_in": "r²SCAN+U (U = 2.5 eV on Fe)", "starting_structure": "a calculated one from the Alexandria database"}, "values": {"sites": {"Ca": {"Vzz_1e21_V_per_m2": -2.75, "asymmetry": 0.52, "isotope": "43Ca", "quadrupole_coupling_size_MHz": 2.71, "highest_NQR_line_MHz": 0.565}, "Bi": {"Vzz_1e21_V_per_m2": -4.24, "asymmetry": 0.8, "Vzz_axis": "at 55° to its shortest bond (to O)", "isotope": "209Bi", "quadrupole_coupling_size_MHz": 43.3, "highest_NQR_line_MHz": 6.83}, "Fe": {"Vzz_1e21_V_per_m2": 1.64, "asymmetry": 0.56}, "O1": {"Vzz_1e21_V_per_m2": 10.5, "asymmetry": 0.04, "isotope": "17O", "quadrupole_coupling_size_MHz": 6.53, "highest_NQR_line_MHz": 1.96}, "O2": {"Vzz_1e21_V_per_m2": 10.3, "asymmetry": 0.01, "isotope": "17O", "quadrupole_coupling_size_MHz": 6.36, "highest_NQR_line_MHz": 1.91}}}, "ground_state": {"method": "r²SCAN+U", "program": "dft", "energy_above_hull_meV_per_atom": 19, "magnetic_order": "antiferromagnetic"}, "notes_on_the_results": {"notes": ["By Löwdin's projections, Bi's p orbital along the axis of Vzz holds 0.57 electrons, and the two across it 0.58 each on average. These counts move charge from anions to cations, so they compare only between sites with like neighbours, and to about 0.03 electron. In our tests an imbalance of under 0.2 electron followed the gradient poorly.", "The gradients are those of the magnetic state, whose order, uneven filling of the orbitals or slight distortion can give a site a gradient or an asymmetry that the structure's symmetry forbids. Where it makes a site's atoms differ, the largest is given. Vzz runs from +9.9 to +10.3 at O2. An NQR line leaves out the hyperfine field of that order, which would split it."]}, "run_times": {"this_property": ["r²SCAN+U single point with electric field gradients (20 atoms, 150 k-points, spin-polarised, 800 eV cutoff): 47 s on 16 vCPUs (AMD EPYC).", "r²SCAN+U single point (20 atoms, 150 k-points, spin-polarised): 66 s on 16 vCPUs (AMD EPYC).", "Together these used 30 vCPU-minutes."]}}